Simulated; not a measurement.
{"formula": "Pb5MnSb2O11", "space_group": "Cmcm", "property": "magnetic ground state among collinear orders", "method": {"name": "r²SCAN+U (U = 1.7 eV on Mn)", "program": "dft", "known_error": "On oxides and halides with a U in our tests, it told rightly whether a magnet has a net moment or is an antiferromagnet in 158 of 184, missed measured ordered moments by 0.3 μB on average, and gave an order to 10 of 11 that really have none. Its competing phases and elements may have used any of our builds. Put on one zero, their energies agreed within 0.13 meV per atom in nine of ten, but about one magnetic run in fifty ended in another state."}, "notes": ["The moments are spins alone, and a site's is that within a sphere whose radius is about 0.4 of its atom's shortest bond.", "The values with spin–orbit coupling rest on a further run, with no atom moved and the spins started along c. All the others leave it out.", "In our tests on oxides of divalent Mn or Ni, the gap in r²SCAN with a U was mostly too narrow, by up to 1.8 eV."], "caution": "Some of these results are doubtful; see the notes after them.", "structure": {"cell": {"a": 9.113, "b": 11.569, "c": 10.98}, "sites": [["Pb", "4c", 0, 0.0015, 0.25], ["Pb", "8f", 0, 0.221, 0.0242], ["Pb", "8g", 0.2261, 0.7178, 0.25], ["Mn", "4c", 0, 0.4182, 0.25], ["Sb", "8e", 0.3251, 0, 0], ["O", "4c", 0, 0.201, 0.25], ["O", "8f", 0, 0.4387, 0.6016], ["O", "16h", 0.1611, 0.3622, 0.1081], ["O", "16h", 0.1844, 0.0774, 0.1074]], "relaxed_in": "r²SCAN+U (U = 1.7 eV on Mn)", "starting_structure": "a measured one from the Crystallography Open Database"}, "values": {"magnetic_order": "antiferromagnetic", "kind_of_order_is_decided_in_this_method": true, "net_moment_μB_per_formula_unit": 0.0, "site_moments_μB": {"Mn": [4.31, -4.31]}, "with_spin_orbit": {"sizes_of_spin_moments_μB": {"Mn": 4.31}}, "without_it_on_the_same_k_points": {"sizes_of_spin_moments_μB": {"Mn": 4.31}}, "list_of_orders": [{"order": "the ground state's order (spins opposed in all of the Mn–Mn pairs at 5.81 Å and none at 7.36 Å)", "energy_meV_per_magnetic_atom": -1.0}, {"order": "spins opposed in all of the Mn–Mn pairs at 5.81 Å and half at 7.36 Å", "energy_meV_per_magnetic_atom": -0.8}, {"order": "spins opposed in all of the Mn–Mn pairs at 5.81 Å and all at 7.36 Å", "energy_meV_per_magnetic_atom": -0.6}, {"order": "spins opposed in half of the Mn–Mn pairs at 5.81 Å and all at 7.36 Å", "energy_meV_per_magnetic_atom": -0.5}, {"order": "parallel spins", "energy_meV_per_magnetic_atom": 0}]}, "ground_state": {"method": "r²SCAN+U", "program": "dft", "energy_above_hull_meV_per_atom": 0}, "notes_on_the_results": {"notes": ["By their coarse meshes of k-points, the list's energies can be several meV off.", "Spins are opposed in all of the Mn–Mn pairs at 5.81 Å and in none at 7.36 Å. The spins form alternating (001) layers, 5.5 Å apart.", "This is the lowest state found from nine collinear starts. The list's distances and energies, per Mn, are from rougher runs with fewer k-points, on the structure relaxed from parallel spins. With the full k-points, and relaxed only where that promised a gain, this state lies 0.9 meV per Mn below parallel spins. Relaxing this order promised next to no gain, so its structure is the one to which the parallel start relaxed. The list leaves out further states, from −0.5 up."]}}